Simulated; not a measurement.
{"subject": "A step of wet etching: the Mo–O bond of MoO₂(OH)–OMoO₂OH, attacked in water by water, with 3 further water molecules", "context": "The cluster is a free molecule that stands for one site of MoO₃, as on the metal in an oxidising bath, with no lattice to hold it. A metal starts with at most four neighbours here, fewer than it has in many solids, and so may react far more easily than its film. Its levels include its uptake of water, which is taken to be fast, so they aren't like for like with a nonmetal's. It can take up only the case's own few waters, which it shares with any second metal, so it may still have too few. The etchant is met in rinses and every aqueous bath. Clusters and etchants are crossed systematically, so this needn't be a workable etch, and one step's rate isn't a film's etch rate.", "cluster_smiles": "[O]=[Mo](=[O])([OH])[O:2][Mo:1](=[O])(=[O])[OH]", "etchant_smiles": "[OH2:3]", "numbered_atoms": "1 is the centre, 2 leaves it, and 3 or an atom like it attacks. Protons on N, O, S and halogens are free to move, so the names are of the starting forms.", "total_charge": 0, "method": {"search": "A learned potential (OrbMol-v2), with a correction for the solvent that we fitted to DFT, searched at random for the complexes, intermediates and saddles, with protons passing directly or by way of the other molecules. It kept only paths on which the named etchant breaks the named bond, though a water may bind the centre too, and which leave the cluster's other bonds whole. So an attack by another of the molecules, on another bond or on a capping group may be faster. It also left out structures with a further bridge to a metal, which can be much lower. Most of that search ran on a quicker network that we taught to copy the potential, which then refined the lowest. A second search tried more of the waters on each metal, and other ways of sharing them and their protons, at the minima and saddles of the likelier paths, and a third did so again at those that then seemed to decide the barrier. DFT converged those that seemed clearly lower, and ωB97M-V chose among them. B3LYP-D4 binds each of a metal's ligands about 10 kJ/mol more weakly than ωB97M-V. That, and its liking for H₃O⁺, were then allowed for in choosing those forms, the paths and the side wells. All structures are closed shells, so no path by way of radicals, or of the solid's own electrons and holes, was searched.", "structures_and_vibrations": "B3LYP-D4 in PySCF, in a C-PCM continuum of water with SMD's radii (but at least 2 Å for metals), then converged the lowest candidates, followed each saddle downhill to both its ends by relaxations in short steps, and gave the vibrations, by differences of its forces. Its basis is def2-SVP on H to F, and def2-TZVP on heavier atoms without the main groups' f functions, with diffuse functions on N, chalcogens and halogens. Every structure, vibration and energy here is from DFT or beyond. ", "energies": "Final energies are single points by PySCF, in the def2-TZVPD basis with density fitting, in SMD's continuum of water at 25 °C, with SMD18's radii for Br and I and at least 2 Å for each metal. Elements past Kr have def2's scalar-relativistic core potentials, and there is no other relativity, no spin–orbit coupling and no counterpoise correction. The second continuum is C-PCM, with 1.2 times the van der Waals radii (1.32 Å for H, and at least 2.4 Å for metals) and no surface tensions. The values in a vacuum are on the same structures. There most ions with two or more negative charges don't bind their last electrons, which only the basis holds in. CCSD(T) is a composite estimate of its basis limit in a vacuum, with ωB97M-V's solvation energy added: Hartree–Fock in quadruple zeta, MP2's correlation extrapolated from triple and quadruple zeta (both by PySCF), and Psi4's DLPNO-CCSD(T) less its local MP2 in triple zeta, with its normal cut-offs, but for a tight one on pairs and looser ones on triples. The bases are jun-cc-pV(n+d)Z for H, B to F and Al to Cl, cc-pwCVnZ for the d block, and aug-cc-pwCVnZ less its highest diffuse shell for the heavier p block, with core potentials from Cu on. The d block's outer cores and the heavier p block's d shells are correlated, and other cores are frozen. On 14 small reactions of ours, the local approximation was 0.014 eV (0.6% of their mean size) from canonical CCSD(T) on average, and at most 0.04 eV (3%), and bound every complex a little too weakly.", "charges_and_bond_orders": "Charges, Wiberg's bond orders (both in intrinsic atomic orbitals) and frontier levels are ωB97M-V's in SMD. Atoms are numbered by their lines in that point's own structure, and angles are in degrees.", "free_energies": "A free energy adds to each method's energy the zero-point and thermal terms of a rigid rotor and harmonic oscillator, with Grimme's free-rotor entropy for soft modes, at 1 mol/L. Each state is the lowest arrangement that was found for it, with no symmetry number or entropy of conformers, so values are for one bond. Changes of conformer and of hydrogen bonds, the moves of protons away from an intermediate's centre or within the reactants' and products' complexes, and a metal's uptake of water are all taken to be fast.", "barriers_and_rates": "The barrier is the largest rise in free energy along the path, from the separate reactants, their complex, or any intermediate that is reached before that rise's top. B3LYP-D4, with estimated thermal terms, judges which minima off the path are so reached. But where such a minimum seemed deep enough to raise the barrier, and its way in lay within about 30 kJ/mol of that top, ωB97M-V at 25 °C settles it for all methods. Every method's barrier is along the path that is lowest by ωB97M-V, which needn't be its own lowest. Rates are Eyring's, with no tunnelling or recrossing. The continuum is that of pure water at 25 °C at every temperature, which is a rough stand-in for a hot or concentrated bath, and its own entropy is counted in the energy. Bringing molecules together costs a gas's entropy here, so a barrier from the separate reactants probably grows too fast with temperature, by roughly 15 kJ/mol in 100 K, and these rates give no reliable activation energy."}, "known_errors": "These calculations missed their check against measurements, in every method. On 31 measured rates of molecules in water, ωB97M-V's barriers are 13 kJ/mol (17%) off on average, which is over a hundredfold in rate. It orders 49 of 53 clearly different pairs of molecules' rates rightly, but its differences are about as far off as the measured ones are large. Against 19 etch rates of Si, Ge and their compounds, each taken as one site's barrier, it's 27 kJ/mol (30%) off, and orders only 16 of 21 clear pairs rightly, so it doesn't predict selectivities. Its 22 activation energies are 30 kJ/mol (51%) too low on average. No molecule tested an oxidation, fluoride's attack on Si, or any bond of Si or Ge but Si–O, and nothing tested HfO₂, ZrO₂, a low-k film or any III–V compound but AlN. For metals, ωB97M-V's barriers are 15 kJ/mol (29%) too low on average for eight exchanges on dissolved Al and Ga. Against nine etch rates of metals' oxides they are 44 (54%) too low, and order only 8 of 14 clear pairs rightly. In our own tests, three new searches in place of the one, with an earlier and less thorough way of following them up, moved 102 barriers by 4 kJ/mol (6%) on average, 13 of them by over 10, and by at most 26. Converging and vibrating the structures again in a triple-zeta basis on every atom moved 21 smaller cases' barriers by 1.2 kJ/mol (1.4%) on average, and by at most 4. The forces leave out the grid's response. Adding it, on a finer grid, moved 34 structures' free energies by 0.3 kJ/mol on average (0.4% of a typical barrier), and by at most 3.", "separate_reactants": {"about": "The zero of every level is the cluster alone at 1 mol/L, and the etchant together with its waters at 13.8 mol/L, which is pure water's 55.3 shared among such clusters, each in the continuum. Its metal has taken up no more water there, so the other levels include any that it then binds.", "cluster": {"centre": "Mo6", "centre's_charge": 1.97, "centre's_neighbours": [{"atoms": "Mo6–O5", "group": "O(Mo), which leaves", "length_ang": 1.88, "bond_order": 0.76, "charge": -0.8, "hydrogen_bonds_accepted": 0}, {"atoms": "Mo6–O7", "group": "O", "length_ang": 1.697, "bond_order": 1.72, "charge": -0.62, "hydrogen_bonds_accepted": 0, "angle_from_the_leaving_atom": 110}, {"atoms": "Mo6–O8", "group": "O", "length_ang": 1.695, "bond_order": 1.73, "charge": -0.61, "hydrogen_bonds_accepted": 0, "angle_from_the_leaving_atom": 108}, {"atoms": "Mo6–O9", "group": "OH", "length_ang": 1.867, "bond_order": 0.87, "charge": -0.77, "hydrogen_bonds_accepted": 0, "angle_from_the_leaving_atom": 111}], "highest_filled_eV": -11.493, "lowest_empty_eV": -0.696, "imaginary_modes_counted_as_real_per_cm": ["28i"]}, "etchant_with_its_waters": {"molecules": "4 H₂O", "highest_filled_eV": -11.552}}, "mechanism": "hydrolysis, in which the metal's uptake of water isn't counted as a step of its own", "lowest_path_found": [{"point": "the reactants' complex", "molecules": "Mo₂H₆O₉ + 2 H₂O", "free_energy_at_25_C_kJ_per_mol": {"ωB97M-V": -10.8, "PBE0-D3(BJ)": -5.8, "r²SCAN-D4": -18.5, "LC-ωPBE-D3(BJ)": -9.5, "ωB97M-V in C-PCM": -28.4}, "energy_without_thermal_terms_by_ωB97M-V_kJ_per_mol": -77.9, "centre": "Mo6", "centre's_charge": 1.94, "centre's_neighbours": [{"atoms": "Mo6–O5", "group": "O(Mo), which leaves", "length_ang": 1.826, "bond_order": 0.95, "charge": -0.81, "hydrogen_bonds_accepted": 0}, {"atoms": "Mo6–O7", "group": "O", "length_ang": 1.713, "bond_order": 1.62, "charge": -0.68, "hydrogen_bonds_accepted": 1, "angle_from_the_leaving_atom": 108}, {"atoms": "Mo6–O8", "group": "O", "length_ang": 1.712, "bond_order": 1.64, "charge": -0.68, "hydrogen_bonds_accepted": 0, "angle_from_the_leaving_atom": 109}, {"atoms": "Mo6–O9", "group": "OH", "length_ang": 1.859, "bond_order": 0.89, "charge": -0.79, "hydrogen_bonds_accepted": 0, "angle_from_the_leaving_atom": 111}]}, {"point": "saddle 1", "what": "Between the two ends of its descents, Mo6–O5 breaks.", "unstable_mode_per_cm": "65i", "that_mode_mostly_changes": ["O5–Mo6"], "free_energy_at_25_C_kJ_per_mol": {"ωB97M-V": 24.6, "PBE0-D3(BJ)": 10.3, "r²SCAN-D4": 2.9, "LC-ωPBE-D3(BJ)": 21.4, "ωB97M-V in C-PCM": 14.9}, "energy_without_thermal_terms_by_ωB97M-V_kJ_per_mol": -34.2, "centre": "Mo6", "centre's_charge": 1.95, "centre's_neighbours": [{"atoms": "Mo6–O5", "group": "O(Mo), which leaves", "length_ang": 2.822, "bond_order": 0.07, "charge": -0.75, "hydrogen_bonds_accepted": 0}, {"atoms": "Mo6–O7", "group": "O", "length_ang": 1.721, "bond_order": 1.54, "charge": -0.68, "hydrogen_bonds_accepted": 1, "angle_from_the_leaving_atom": 77}, {"atoms": "Mo6–O8", "group": "O", "length_ang": 1.696, "bond_order": 1.75, "charge": -0.6, "hydrogen_bonds_accepted": 0, "angle_from_the_leaving_atom": 170}, {"atoms": "Mo6–O9", "group": "OH", "length_ang": 1.849, "bond_order": 0.92, "charge": -0.77, "hydrogen_bonds_accepted": 0, "angle_from_the_leaving_atom": 81}, {"atoms": "Mo6–O11", "group": "OH", "length_ang": 1.881, "bond_order": 0.84, "charge": -0.79, "hydrogen_bonds_accepted": 0, "angle_from_the_leaving_atom": 66}]}, {"point": "the products' complex", "molecules": "MoH₇O₆⁺ + MoHO₄⁻ + H₂O", "free_energy_at_25_C_kJ_per_mol": {"ωB97M-V": 13.8, "PBE0-D3(BJ)": 20.9, "r²SCAN-D4": 6.0, "LC-ωPBE-D3(BJ)": 17.3, "ωB97M-V in C-PCM": 8.0}, "energy_without_thermal_terms_by_ωB97M-V_kJ_per_mol": -58.4, "centre": "Mo6", "centre's_charge": 1.89, "centre's_neighbours": [{"atoms": "Mo6–O5", "group": "O(Mo), which leaves", "length_ang": 4.434, "bond_order": 0, "charge": -0.74, "hydrogen_bonds_accepted": 1}, {"atoms": "Mo6–O4", "group": "OH₂", "length_ang": 2.297, "bond_order": 0.21, "charge": -0.74, "hydrogen_bonds_accepted": 0}, {"atoms": "Mo6–O7", "group": "OH", "length_ang": 1.889, "bond_order": 0.84, "charge": -0.77, "hydrogen_bonds_accepted": 0}, {"atoms": "Mo6–O8", "group": "O", "length_ang": 1.697, "bond_order": 1.78, "charge": -0.57, "hydrogen_bonds_accepted": 0}, {"atoms": "Mo6–O9", "group": "O", "length_ang": 1.697, "bond_order": 1.79, "charge": -0.56, "hydrogen_bonds_accepted": 0}, {"atoms": "Mo6–O10", "group": "OH₂", "length_ang": 2.284, "bond_order": 0.23, "charge": -0.75, "hydrogen_bonds_accepted": 0}, {"atoms": "Mo6–O13", "group": "OH₂", "length_ang": 2.163, "bond_order": 0.34, "charge": -0.71, "hydrogen_bonds_accepted": 0}]}], "barrier": {"at_25_C_kJ_per_mol": {"ωB97M-V": 35.4, "PBE0-D3(BJ)": 26.7, "r²SCAN-D4": 24.6, "LC-ωPBE-D3(BJ)": 30.9, "ωB97M-V in C-PCM": 43.3}, "range_over_the_methods_kJ_per_mol": 18.7, "that_range_as_percent_of_ωB97M-V's_barrier": 53, "by_ωB97M-V_it_runs": "from the reactants' complex to saddle 1", "its_parts_by_ωB97M-V_kJ_per_mol": {"energy_in_a_vacuum": -14.2, "the_continuum": 57.9, "zero_point_energy": -9.2, "thermal_enthalpy": -2.9, "minus_T_times_entropy": 3.7}, "the_same_rise_by_the_structures'_B3LYP-D4_kJ_per_mol": 20.5}, "rates": [{"celsius": 25, "barrier_by_ωB97M-V_kJ_per_mol": 35.4, "log10_of_the_rate_per_second_in_pure_water": {"ωB97M-V": 6.6, "PBE0-D3(BJ)": 8.1, "r²SCAN-D4": 8.5, "LC-ωPBE-D3(BJ)": 7.4, "ωB97M-V in C-PCM": 5.2}}, {"celsius": 80, "barrier_by_ωB97M-V_kJ_per_mol": 36.4, "log10_of_the_rate_per_second_in_pure_water": {"ωB97M-V": 7.5, "PBE0-D3(BJ)": 8.2, "r²SCAN-D4": 9.1, "LC-ωPBE-D3(BJ)": 8.1, "ωB97M-V in C-PCM": 6.3}}, {"celsius": 160, "barrier_by_ωB97M-V_kJ_per_mol": 51.8, "log10_of_the_rate_per_second_in_pure_water": {"ωB97M-V": 6.7, "PBE0-D3(BJ)": 7.3, "r²SCAN-D4": 9.1, "LC-ωPBE-D3(BJ)": 7.1, "ωB97M-V in C-PCM": 7.4}}], "net_reaction": {"about": "That bond's reaction with the neutral reagent, between separate molecules in the continuum with no explicit water, each at 1 mol/L but for water, which is pure. Against eight measured equilibria, ωB97M-V's net reactions are 28 kJ/mol (109%) too favourable for the four in which HF replaces a borate's OH, and 6 (47%) off on average for the rest.", "smiles": "O + [O]=[Mo](=[O])([OH])[O][Mo](=[O])(=[O])[OH] >> [O]=[Mo](=[O])([OH])[OH] + [O]=[Mo](=[O])([OH])[OH]", "free_energy_at_25_C_kJ_per_mol": {"ωB97M-V": 1.7, "PBE0-D3(BJ)": 5.8, "r²SCAN-D4": 2.4, "LC-ωPBE-D3(BJ)": 6.6, "CCSD(T)": 15.6, "ωB97M-V in C-PCM": -2.0}, "energy_without_thermal_terms_by_ωB97M-V_kJ_per_mol": 19.5}, "starts_in_the_search": 10915, "series": ["MO₂(OH)–OMO₂OH, in which what changes is the element M", "MoO₂(OH)–OMoO₂OH with each etchant"], "structures_ang": {"the separate cluster": ["O 0.013 0.832 -2.370", "Mo 0.244 -0.690 -1.662", "O 1.974 -1.318 -1.981", "O -0.847 -1.778 -2.377", "O -0.124 -0.597 0.179", "Mo -0.273 0.577 1.640", "O 0.750 1.913 1.423", "O 0.221 -0.248 3.037", "O -2.016 1.222 1.820", "H 2.702 -0.685 -2.125", "H -2.645 0.774 2.417"], "the reactants' complex": ["O -0.140 -1.780 -3.340", "Mo -0.262 -0.291 -2.524", "O -1.302 0.661 -3.479", "O -0.115 1.491 -1.011", "O -1.625 -0.800 -1.176", "Mo -1.982 -1.296 0.545", "O -0.802 -2.437 1.035", "O -3.533 -2.017 0.612", "O -1.950 0.182 1.674", "O 0.278 0.655 3.055", "O 1.443 0.459 -2.975", "O 1.157 -1.266 -0.888", "O 1.778 0.806 0.761", "H 0.610 1.368 -0.343", "H -1.124 0.384 2.208", "H 0.248 1.450 3.612", "H 0.489 -0.074 3.661", "H 1.534 1.422 -2.882", "H 2.636 1.242 0.873", "H 1.506 -0.595 -0.251", "H 0.727 -1.937 -0.329", "H 1.355 0.772 1.652", "H -0.928 1.599 -0.490"], "saddle 1": ["O 2.063 -2.986 0.855", "Mo 1.276 -1.619 0.175", "O 2.079 -0.149 0.720", "O 1.251 -1.697 -1.734", "O -0.357 -1.535 0.758", "Mo -1.350 0.516 2.423", "O -2.037 0.905 0.893", "O -2.074 1.528 3.575", "O 0.448 0.942 2.487", "O -0.931 1.533 -1.421", "O -1.823 -1.212 2.998", "O 1.499 2.040 -0.870", "O -0.855 -0.490 -2.947", "H 1.846 -2.300 -2.211", "H 1.109 0.588 1.814", "H -1.645 -1.048 -2.863", "H -1.380 1.277 -0.564", "H -1.515 -1.882 2.351", "H -0.110 -1.024 -2.578", "H 1.794 1.304 -0.282", "H 1.589 2.848 -0.341", "H 0.054 1.762 -1.193", "H -0.933 0.700 -2.044"], "the products' complex": ["O -1.036 1.993 -0.155", "Mo 0.539 2.546 0.412", "O 0.670 4.244 0.174", "O -0.718 0.195 -2.136", "O 1.755 1.721 -0.511", "Mo -0.765 -1.873 -1.137", "O 0.266 -2.405 -2.628", "O -0.540 -3.119 -0.006", "O -2.329 -2.089 -1.759", "O 1.209 -0.984 -0.408", "O 0.517 -0.684 2.260", "O 0.787 2.056 2.243", "O -1.444 -0.613 0.485", "H -1.368 0.271 -2.854", "H 0.658 0.267 2.472", "H 1.205 -2.615 -2.481", "H 1.229 -0.999 0.577", "H -0.868 0.974 -1.541", "H 0.576 -1.174 3.093", "H -1.453 0.363 0.295", "H 0.534 2.672 2.952", "H -0.845 -0.702 1.284", "H 1.422 -0.046 -0.633"]}, "run_times": ["search by a learned potential (OrbMol-v2) plus a model of solvation, 6 runs (11 to 23 atoms): 103 to 1,174 s each on 16 vCPUs (AMD EPYC, Intel Xeon).", "convergence of saddles, with the descents to their ends, by B3LYP-D4 in C-PCM water, in PySCF (23 atoms): 946 s on 8 vCPUs (AMD EPYC).", "relaxation of the lowest candidates by B3LYP-D4 in C-PCM water, in PySCF, 6 runs (11 to 23 atoms): 128 to 556 s each on 8 vCPUs (AMD EPYC, Intel Xeon).", "vibrations by B3LYP-D4 in C-PCM water, in PySCF, 7 runs (11 to 23 atoms): 165 to 1,270 s each on 16 vCPUs (AMD EPYC, Intel Xeon).", "def2-TZVPD single points in PySCF, in four functionals in SMD water, and in ωB97M-V also in C-PCM and a vacuum, 6 runs (23 atoms): 685 to 1,118 s each on 8 vCPUs (AMD EPYC, Intel Xeon).", "relaxation of the lowest candidates by B3LYP-D4 in C-PCM water, in PySCF, 3 runs (3 to 12 atoms): 17 to 133 s each on 4 vCPUs (AMD EPYC).", "vibrations by B3LYP-D4 in C-PCM water, in PySCF, 3 runs (3 to 12 atoms): 7 to 235 s each on 4 vCPUs (AMD EPYC, Intel Xeon).", "search by a learned potential (OrbMol-v2) plus a model of solvation, 2 runs (3 to 7 atoms): 10 to 157 s each on 4 vCPUs (AMD EPYC).", "def2-TZVPD single points in PySCF, in four functionals in SMD water, and in ωB97M-V also in C-PCM and a vacuum, 4 runs (3 to 12 atoms): 18 to 608 s each on 4 vCPUs (AMD EPYC, Intel Xeon)."]}